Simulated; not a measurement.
{"formula": "C10H20MgO12", "space_group": "P-1", "property": "electric field gradients and quadrupole couplings", "method": {"name": "r²SCAN+rVV10", "program": "dft", "known_error": "In our tests on 74 crystals, 83 quadrupole couplings of various elements lay typically 10% from the measured ones, and within 25% four times in five, though small ones can be far off."}, "notes": ["The gradients are for atoms at rest. Vzz is the tensor's principal value of largest size. A coupling is the size of eQVzz/h, for the isotope's tabulated quadrupole moment Q (Stone, IAEA, INDC(NDS)-0833, 2021). A site's number counts its element's sites in the structure's order.", "Our tests had no ²H. Where water or a CH₃, NH₃ or NH₄ group turns, a measured coupling is an average, and can be far smaller.", "The remaining notes are on the crystal's structure and ground state.", "In a crystal of molecules, the gap in r²SCAN+rVV10 was typically 35 to 45% narrower than by G₀W₀ in our tests."], "caution": "Some of these results are doubtful; see the notes after them.", "structure": {"cell": {"a": 5.301, "b": 6.391, "c": 11.321, "alpha": 101.9, "beta": 93.22, "gamma": 107.42}, "sites": [["Mg", "1a", 0, 0, 0], ["H", "2i", 0.0195, 0.1344, 0.7991], ["H", "2i", 0.1236, 0.7191, 0.7137], ["H", "2i", 0.1795, 0.1878, 0.4245], ["H", "2i", 0.2188, 0.6983, 0.0427], ["H", "2i", 0.3194, 0.2544, 0.8608], ["H", "2i", 0.2921, 0.0717, 0.5935], ["H", "2i", 0.3551, 0.777, 0.9331], ["H", "2i", 0.34, 0.1439, 0.2], ["H", "2i", 0.3388, 0.3675, 0.1595], ["H", "2i", 0.4383, 0.7371, 0.4543], ["C", "2i", 0.0694, 0.6238, 0.6198], ["C", "2i", 0.1014, 0.3238, 0.4587], ["C", "2i", 0.1716, 0.4486, 0.5789], ["C", "2i", 0.3663, 0.7736, 0.2735], ["C", "2i", 0.4488, 0.2358, 0.6225], ["O", "2i", 0.1576, 0.133, 0.8616], ["O", "2i", 0.1929, 0.7611, 0.9722], ["O", "2i", 0.2633, 0.9286, 0.2941], ["O", "2i", 0.3285, 0.2075, 0.1292], ["O", "2i", 0.3398, 0.4114, 0.6622], ["O", "2i", 0.3305, 0.6321, 0.1729]], "relaxed_in": "r²SCAN+rVV10", "starting_structure": "a measured one from the Crystallography Open Database"}, "values": {"sites": {"Mg": {"Vzz_1e21_V_per_m2": 0.77, "asymmetry": 0.34, "Vzz_axis": "towards a neighbouring O", "isotope": "25Mg", "quadrupole_coupling_size_MHz": 3.72, "highest_NQR_line_MHz": 1.09}, "H1": {"Vzz_1e21_V_per_m2": 2.95, "asymmetry": 0.15, "isotope": "2H", "quadrupole_coupling_size_MHz": 0.204, "highest_NQR_line_MHz": 0.16}, "H2": {"Vzz_1e21_V_per_m2": 2.85, "asymmetry": 0.07, "isotope": "2H", "quadrupole_coupling_size_MHz": 0.197, "highest_NQR_line_MHz": 0.151}, "H3": {"Vzz_1e21_V_per_m2": 2.74, "asymmetry": 0.09, "isotope": "2H", "quadrupole_coupling_size_MHz": 0.189, "highest_NQR_line_MHz": 0.146}, "H4": {"Vzz_1e21_V_per_m2": 3.19, "asymmetry": 0.15, "isotope": "2H", "quadrupole_coupling_size_MHz": 0.22, "highest_NQR_line_MHz": 0.173}, "H5": {"Vzz_1e21_V_per_m2": 3.81, "asymmetry": 0.11, "isotope": "2H", "quadrupole_coupling_size_MHz": 0.263, "highest_NQR_line_MHz": 0.205}, "H6": {"Vzz_1e21_V_per_m2": 2.59, "asymmetry": 0.08, "isotope": "2H", "quadrupole_coupling_size_MHz": 0.179, "highest_NQR_line_MHz": 0.138}, "H7": {"Vzz_1e21_V_per_m2": 3.56, "asymmetry": 0.13, "isotope": "2H", "quadrupole_coupling_size_MHz": 0.246, "highest_NQR_line_MHz": 0.193}, "H8": {"Vzz_1e21_V_per_m2": 3.61, "asymmetry": 0.09, "isotope": "2H", "quadrupole_coupling_size_MHz": 0.25, "highest_NQR_line_MHz": 0.193}, "H9": {"Vzz_1e21_V_per_m2": 2.93, "asymmetry": 0.13, "isotope": "2H", "quadrupole_coupling_size_MHz": 0.203, "highest_NQR_line_MHz": 0.159}, "H10": {"Vzz_1e21_V_per_m2": 2.6, "asymmetry": 0.08, "isotope": "2H", "quadrupole_coupling_size_MHz": 0.18, "highest_NQR_line_MHz": 0.138}, "C1": {"Vzz_1e21_V_per_m2": 2.22, "asymmetry": 0.15}, "C2": {"Vzz_1e21_V_per_m2": 2.35, "asymmetry": 0.3}, "C3": {"Vzz_1e21_V_per_m2": -3.41, "asymmetry": 0.41}, "C4": {"Vzz_1e21_V_per_m2": 4.17, "asymmetry": 0.35}, "C5": {"Vzz_1e21_V_per_m2": 4.08, "asymmetry": 0.14}, "O1": {"Vzz_1e21_V_per_m2": -13.5, "asymmetry": 0.78, "isotope": "17O", "quadrupole_coupling_size_MHz": 8.38, "highest_NQR_line_MHz": 2.3}, "O2": {"Vzz_1e21_V_per_m2": -13.7, "asymmetry": 0.75, "isotope": "17O", "quadrupole_coupling_size_MHz": 8.47, "highest_NQR_line_MHz": 2.33}, "O3": {"Vzz_1e21_V_per_m2": -12.4, "asymmetry": 0.56, "isotope": "17O", "quadrupole_coupling_size_MHz": 7.7, "highest_NQR_line_MHz": 2.19}, "O4": {"Vzz_1e21_V_per_m2": -12.1, "asymmetry": 0.89, "isotope": "17O", "quadrupole_coupling_size_MHz": 7.51, "highest_NQR_line_MHz": 2.02}, "O5": {"Vzz_1e21_V_per_m2": 17.6, "asymmetry": 0.77, "isotope": "17O", "quadrupole_coupling_size_MHz": 10.9, "highest_NQR_line_MHz": 2.99}, "O6": {"Vzz_1e21_V_per_m2": -12.1, "asymmetry": 0.63, "isotope": "17O", "quadrupole_coupling_size_MHz": 7.47, "highest_NQR_line_MHz": 2.1}}}, "ground_state": {"method": "r²SCAN+rVV10", "program": "dft", "energy_above_hull_meV_per_atom": 123, "magnetic_order": "none"}, "notes_on_the_results": {"notes": ["Where the asymmetry is near 1, Vzz's sign and axis say little.", "The remaining notes are on the crystal's structure and ground state.", "Its volume ends 7% smaller than in the measured structure from which it began. The calculation leaves out thermal and zero-point expansion."]}, "run_times": {"this_property": ["r²SCAN+rVV10 single point with electric field gradients (43 atoms, 126 k-points): 12 s on 16 vCPUs (AMD EPYC)."]}}